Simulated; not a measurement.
{"material": "amorphous AlN", "defect": "Co in place of Al", "method": "These results are calculated by density functional theory, in the hybrid HSE06 unless a key names another functional. The film is modelled by 6 periodic cells, with no surface, which were chosen from 12 for a low energy and a wide gap. First the learned potential PET-MAD-S 1.6 quenched them from the melt at about 100 K/ps, with springs to keep hot anions from pairing. r²SCAN then aged each by keeping whichever of over 100 local disturbances lowered it, and r²SCAN+rVV10 relaxed it to zero stress. Plain r²SCAN then relaxed its atoms once more. Each site is a random Al atom of a cell. The film only relaxes about the defect, and isn't melted or annealed with it, so an impurity that was there during growth may be bonded otherwise. Our plane-wave PAW DFT code relaxed each charge at fixed volume and spin, first in r²SCAN (500 eV) from distorted starts and from the neighbouring charges' structures, and then in HSE06 (450 eV) from the best of those, at the k-point (¼, ¼, ¼), with Γ too for the band edges. Spin–orbit coupling and zero-point motion are left out. Charged cells have Kumagai and Oba's correction, and vertical levels that of Gake et al., both in our own code, with the film's dielectric constants from perturbation theory in r²SCAN, at Γ in one to three of its cells.", "known_error": "In our tests, mostly on vacancies, H and main-group guests in oxides and nitrides, a site's thermodynamic level in HSE06 moved by 0.05 eV in VASP at the same structures (root mean square), by 0.2 in a cell four times as large, and by 0.2 with 60% more starts, which moved a mean of six sites by 0.1. Most hardly moved, and a few by 1 eV or more. Those starts moved HSE06's vertical levels by 0.4 eV, and formation energies in both HSE06 and r²SCAN by 0.2, apart from two sites in Si₃N₄. Where we compared them, HSE06's gaps of such cells lay from about 1.5 eV under measured ones (SiO₂ and AlN) to about 1 over (Nb₂O₅), so whether a level near an edge is in a real film's gap isn't settled.", "check_against_measurements": "We found no measured level of an identified defect in an amorphous nitride. In HSE06, eleven vertical levels in amorphous oxides were 0.9 eV from measured absorption, photoemission and detrapping energies (root mean square), which misses our bar of 0.6, though an absorption also has the attraction that these leave out. The error in a change was 1.2 eV, against 2.1 for predicting none. HSE06's thermodynamic levels in two silicate glasses failed against redox potentials in melts: under 80% of pairs were in order, and changes were worse than predicting none. A melt compensates each charge and these cells don't, and the errors follow the defect's charge, by about 1 eV for each unit.", "definitions": "A level is the Fermi level at which two relaxed charges are equal in energy, whatever barrier lies between them. A vertical level keeps the atoms of its first charge, and has no attraction between electron and hole. Each method's edges are its own highest filled and lowest empty levels of the same cell with nothing added. They can be tail states, and they and the film's own traps can lie on the miscoordinated atoms that a fast quench leaves. U is the level at which a charge gains an electron less that at which it loses one. It is given only at sites where every carrier is on or beside the defect, and the spin on the Co changes in both steps with no bond between anions made or broken, so its mean needn't be the difference of the mean levels. A carrier counts as spread if under about half of it lies in a sphere of 15 atoms' volume. So small a cell can't hold a shallow, hydrogen-like state. A state with no unpaired electron is spin-restricted. Each method has its own state of each charge, which is the lowest that it found, except that one with a spread carrier has to be 0.7 eV lower to count, and one with a carrier trapped elsewhere 0.5 eV. Charges that weren't tried can be lower, as the film itself can trap further carriers. A bond is any contact within 0.45 Å of the covalent radii's sum that no third atom bridges at over 80°. Formation energies have the Fermi level at the method's own valence edge, and exchange atoms with fcc Co and fcc Al. They leave out what the glass itself gained, where undoing the defect shows a gain. If the Co held all the change, its formal valence would be the charge plus 3. An atom's spin or share is that in its Voronoi cell.", "charges_tried": ["+1", "0", "−1", "−2"], "site": "3 of 6", "place_angstrom": [1.28, 0.94, 7.89], "bonds_of_the_Al_that_was_there_in_r2scan": "N at 1.84, N at 1.84, N at 1.90, N at 1.90 Å", "the_host_cells_atoms_by_number_of_bonds_in_r2scan": {"Al": {"4": 52, "5": 2}, "N": {"3": 3, "4": 48, "5": 3}}, "structure_before_relaxing_made_from_the_r2scan_host": {"lattice_angstrom": [[10.705, 0.008, -0.05], [0.007, 10.596, -0.036], [-0.052, -0.034, 10.426]], "positions_angstrom": {"Al1": [0.18, 5.6, 6.19], "Al2": [9.74, 8.95, 0.03], "Al3": [0.81, 7.41, 4.49], "Al4": [8.64, 6.79, 5.51], "Al5": [7.85, 10.58, 8.71], "Al6": [9.98, 5.23, 3.28], "Al7": [3.62, 3.82, 0.92], "Al8": [7.0, 4.4, 2.62], "Al9": [1.84, 9.58, 0.05], "Al10": [10.07, 8.92, 7.12], "Al11": [5.59, 8.86, 8.34], "Al12": [6.46, 2.64, 7.84], "Al13": [5.96, 7.33, 3.9], "Al14": [3.19, 8.7, 2.7], "Al15": [0.47, 6.68, 9.17], "Al16": [4.3, 9.15, 5.43], "Al17": [2.91, 1.41, 4.51], "Al18": [7.41, 5.04, 7.98], "Al19": [2.12, 4.31, 3.84], "Al20": [-0.01, 2.29, 3.28], "Al21": [10.33, 1.39, 9.77], "Al22": [5.8, 7.03, 6.64], "Al23": [6.03, 1.78, 0.34], "Al24": [1.86, 9.56, 5.66], "Al25": [9.73, 3.55, 8.34], "Al26": [4.44, 5.4, 8.62], "Al27": [6.27, 4.8, 10.29], "Al28": [8.94, 8.24, 2.96], "Al29": [2.64, 1.92, 9.81], "Al30": [7.32, 9.58, 5.58], "Al31": [3.19, 8.3, 8.06], "Al32": [1.85, 4.06, 8.41], "Al33": [8.57, 0.94, 3.85], "Al34": [0.53, 4.23, 0.77], "Al35": [9.81, 0.95, 6.47], "Al36": [3.13, 6.24, 6.01], "Al37": [5.68, 10.45, 3.06], "Al38": [5.76, 1.91, 4.73], "Al39": [8.4, 3.54, 5.39], "Al40": [3.64, 7.24, 0.07], "Al41": [3.62, 3.23, 6.63], "Al42": [4.62, 9.96, 0.2], "Al43": [8.93, 6.2, 0.75], "Al44": [4.25, 5.97, 2.02], "Al45": [0.58, 10.03, 2.76], "Al46": [4.13, 0.78, 7.37], "Al47": [8.62, 3.26, 1.11], "Al48": [0.91, 7.22, 1.64], "Al49": [5.06, 4.71, 4.13], "Al50": [3.23, 1.11, 2.06], "Al51": [6.83, 8.67, 0.51], "Al52": [8.11, 7.39, 8.66], "Al53": [8.48, 0.32, 1.46], "N54": [9.85, 3.17, 10.23], "N55": [0.58, 10.27, 6.71], "N56": [6.72, 3.4, 0.99], "N57": [0.59, 3.99, 2.74], "N58": [9.0, 1.91, 2.27], "N59": [4.45, 5.41, 0.15], "N60": [7.79, 5.81, 9.69], "N61": [6.46, 10.6, 1.27], "N62": [7.19, 8.9, 9.14], "N63": [4.9, 6.19, 5.27], "N64": [6.61, 1.32, 9.07], "N65": [4.46, 1.24, 3.45], "N66": [10.4, 7.02, 3.04], "N67": [0.54, 9.0, 1.15], "N68": [2.75, 3.11, 5.08], "N69": [5.2, 2.13, 6.54], "N70": [2.11, 7.81, 9.44], "N71": [4.82, 8.82, 3.64], "N72": [5.82, 8.92, 6.45], "N73": [8.43, 8.01, 1.15], "N74": [1.66, 8.97, 3.89], "N75": [5.11, 8.23, 0.43], "N76": [7.69, 7.96, 4.39], "N77": [6.9, 0.4, 4.43], "N78": [9.37, 5.09, 5.05], "N79": [5.91, 5.89, 2.78], "N80": [3.18, 10.01, 1.32], "N81": [4.1, 2.0, 0.57], "N82": [2.02, 3.67, 10.25], "N83": [10.42, 1.91, 7.93], "N84": [4.74, 7.16, 8.19], "N85": [9.12, 0.07, 10.19], "N86": [3.3, 0.11, 5.81], "N87": [2.81, 7.11, 1.82], "N88": [0.28, 5.02, 7.99], "N89": [6.64, 3.56, 4.31], "N90": [1.51, 1.14, 3.07], "N91": [8.14, 3.51, 7.27], "N92": [2.87, 8.1, 6.28], "N93": [10.35, 7.49, 5.97], "N94": [7.57, 6.6, 7.03], "N95": [9.39, 10.05, 2.99], "N96": [3.17, 4.89, 7.42], "N97": [8.66, 4.9, 2.04], "N98": [3.66, 4.38, 2.74], "N99": [1.35, 0.59, 9.76], "N100": [5.85, 4.27, 8.54], "N101": [9.58, 2.03, 4.94], "N102": [4.12, 9.98, 8.68], "N103": [2.76, 2.12, 7.95], "N104": [9.89, 8.01, 8.79], "N105": [0.11, 6.04, 0.43], "N106": [8.57, 10.18, 6.89], "N107": [1.65, 5.79, 4.98], "Co108": [1.28, 0.94, 7.89]}}, "gap_in_hse06_ev": 3.42, "gap_in_r2scan_ev": 2.65, "levels": [{"charges": "+1/0", "above_valence_edge_in_hse06_ev": 0.56, "below_conduction_edge_in_hse06_ev": 2.86, "above_valence_edge_in_r2scan_ev": 0.01, "notes_on_hse06": ["Here a carrier lies mainly on the film's atoms beyond the defect's first neighbours at charge +1, in a trap that the film has anyway or that the defect made."]}, {"charges": "0/−1", "above_valence_edge_in_hse06_ev": 1.08, "below_conduction_edge_in_hse06_ev": 2.35, "above_valence_edge_in_r2scan_ev": 0.82}, {"charges": "−1/−2", "above_valence_edge_in_hse06_ev": 3.44, "below_conduction_edge_in_hse06_ev": -0.02, "above_valence_edge_in_r2scan_ev": 2.55, "notes_on_hse06": ["Here it lies above the conduction edge, so charge −2 is at best metastable."]}], "vertical_levels": [{"from_charge": "0", "to_charge": "−1", "above_valence_edge_in_hse06_ev": 1.79, "below_conduction_edge_in_hse06_ev": 1.64}, {"from_charge": "−1", "to_charge": "0", "above_valence_edge_in_hse06_ev": 0.22, "below_conduction_edge_in_hse06_ev": 3.21}, {"from_charge": "−1", "to_charge": "−2", "above_valence_edge_in_hse06_ev": 4.27, "below_conduction_edge_in_hse06_ev": -0.85, "notes_on_hse06": ["Here it lies within the conduction band."]}, {"from_charge": "−2", "to_charge": "−1", "above_valence_edge_in_hse06_ev": 2.39, "below_conduction_edge_in_hse06_ev": 1.03}], "u_by_charge_in_hse06_ev": {"−1": 2.36}, "states_in_hse06": [{"charge": "+1", "unpaired_electrons": 5, "carriers": "some trapped elsewhere in the film", "lowest_of_the_charges_tried_at_fermi_levels": "below 0.56 eV", "formation_energy_in_r2scan_ev": 4.27, "correction_included_in_hse06_ev": 0.27, "bonds_of_the_added_Co": "N at 1.86, N at 1.94, N at 1.96, N at 2.00 Å", "atoms_with_most_spin": [{"atom": "Co108", "spin": 2.98}, {"atom": "N75", "spin": 0.76, "from_the_added_atom_angstrom": 5.7, "bonds": "Al at 1.85, Al at 1.87, Al at 1.92 Å"}, {"atom": "N83", "spin": 0.23, "from_the_added_atom_angstrom": 1.9, "bonds": "Al at 1.84, Al at 1.84, Al at 1.88, Co at 1.94 Å"}, {"atom": "N55", "spin": 0.22, "from_the_added_atom_angstrom": 1.9, "bonds": "Al at 1.80, Co at 1.86, Al at 1.88, Al at 1.95 Å"}], "other_minima": [{"uncorrected_energy_over_this_in_hse06_ev": 0.13, "unpaired_electrons": 3}, {"uncorrected_energy_over_this_in_hse06_ev": 0.59, "unpaired_electrons": 1, "carriers": "on or beside the defect"}], "unpaired_electrons_tried_in_either_method": [1, 3, 5], "starts": {"HSE06": 3, "r²SCAN": 18}, "largest_force_ev_per_angstrom": 0.025, "relaxed_positions_of_atoms_that_moved_over_0.15_angstrom": {"Al41": [3.76, 3.31, 6.68], "Al42": [4.61, 10.15, 0.08], "Al49": [4.91, 4.56, 4.17], "N68": [3.18, 3.3, 4.98]}}, {"charge": "0", "unpaired_electrons": 4, "carriers": "on or beside the defect", "lowest_of_the_charges_tried_at_fermi_levels": "above 0.56 eV and below 1.08 eV", "formation_energy_in_r2scan_ev": 4.28, "bonds_of_the_added_Co": "N at 1.87, N at 1.95, N at 1.95, N at 2.01 Å", "atoms_with_most_spin": [{"atom": "Co108", "spin": 2.98}, {"atom": "N83", "spin": 0.22, "from_the_added_atom_angstrom": 1.9, "bonds": "Al at 1.83, Al at 1.84, Al at 1.89, Co at 1.95 Å"}, {"atom": "N55", "spin": 0.2, "from_the_added_atom_angstrom": 1.9, "bonds": "Al at 1.80, Co at 1.87, Al at 1.88, Al at 1.94 Å"}, {"atom": "N99", "spin": 0.2, "from_the_added_atom_angstrom": 2.0, "bonds": "Al at 1.84, Al at 1.86, Al at 1.88, Co at 2.01 Å"}], "other_minima": [{"uncorrected_energy_over_this_in_hse06_ev": 0.13, "unpaired_electrons": 2}, {"uncorrected_energy_over_this_in_hse06_ev": 0.17, "unpaired_electrons": 2, "carriers": "some trapped elsewhere in the film"}, {"uncorrected_energy_over_this_in_hse06_ev": 0.17, "unpaired_electrons": 4, "carriers": "some trapped elsewhere in the film"}, {"uncorrected_energy_over_this_in_hse06_ev": 0.44, "unpaired_electrons": 0}], "unpaired_electrons_tried_in_either_method": [0, 2, 4], "starts": {"HSE06": 5, "r²SCAN": 13}, "largest_force_ev_per_angstrom": 0.02}, {"charge": "−1", "unpaired_electrons": 3, "carriers": "on or beside the defect", "lowest_of_the_charges_tried_at_fermi_levels": "above 1.08 eV", "formation_energy_in_r2scan_ev": 5.1, "correction_included_in_hse06_ev": 0.09, "bonds_of_the_added_Co": "N at 1.94, N at 1.98, N at 2.05, N at 2.08 Å", "atoms_with_most_spin": [{"atom": "Co108", "spin": 2.59}, {"atom": "N83", "spin": 0.1, "from_the_added_atom_angstrom": 2.0, "bonds": "Al at 1.81, Al at 1.83, Al at 1.87, Co at 1.98 Å"}], "other_minima": [{"uncorrected_energy_over_this_in_hse06_ev": 0.65, "unpaired_electrons": 1}], "unpaired_electrons_tried_in_either_method": [1, 3], "starts": {"HSE06": 2, "r²SCAN": 13}, "largest_force_ev_per_angstrom": 0.021, "relaxed_positions_of_atoms_that_moved_over_0.15_angstrom": {"Al41": [3.77, 3.3, 6.7], "Al49": [4.91, 4.57, 4.16], "N55": [0.5, 10.21, 6.58], "N68": [3.18, 3.29, 4.99], "N103": [2.85, 2.24, 7.97]}}, {"charge": "−2", "unpaired_electrons": 2, "carriers": "on or beside the defect", "formation_energy_in_r2scan_ev": 7.65, "correction_included_in_hse06_ev": 0.57, "bonds_of_the_added_Co": "N at 1.94, N at 2.13, N at 2.13, N at 2.32 Å", "atoms_with_most_spin": [{"atom": "Co108", "spin": 1.88}], "other_minima": [{"uncorrected_energy_over_this_in_hse06_ev": 0.16, "unpaired_electrons": 2}, {"uncorrected_energy_over_this_in_hse06_ev": 0.25, "unpaired_electrons": 4, "carriers": "some trapped elsewhere in the film"}], "unpaired_electrons_tried_in_either_method": [0, 2, 4], "starts": {"HSE06": 3, "r²SCAN": 16}, "largest_force_ev_per_angstrom": 0.008, "relaxed_positions_of_atoms_that_moved_over_0.15_angstrom": {"Al41": [3.76, 3.3, 6.71], "Al46": [3.98, 0.83, 7.38], "Al49": [4.9, 4.55, 4.17], "N55": [0.49, 10.19, 6.49], "N68": [3.21, 3.3, 4.98], "N99": [1.36, 0.74, 10.14], "N103": [2.83, 2.26, 7.98], "Co108": [1.32, 0.51, 8.02]}}]}